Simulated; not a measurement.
{"formula": "Ba2Pd4Sb3P", "space_group": "P-4m2", "property": "band gap", "method": {"name": "HSE06, without phonons or spin–orbit coupling", "program": "dft", "known_error": "In our tests HSE06 closed several narrow gaps, of up to 0.3 eV, and an optical one of 0.75 eV. A zero can also be false where the real crystal has a lower symmetry."}, "structure": {"cell": {"a": 4.703, "c": 10.589}, "sites": [["Ba", "2g", 0, 0.5, 0.256], ["Pd", "1a", 0, 0, 0], ["Pd", "1b", 0.5, 0.5, 0], ["Pd", "2g", 0, 0.5, 0.6103], ["Sb", "1c", 0.5, 0.5, 0.5], ["Sb", "2g", 0, 0.5, 0.8721], ["P", "1d", 0, 0, 0.5]], "relaxed_in": "r²SCAN", "starting_structure": "a calculated one from the Alexandria database"}, "values": {"band_gap_eV": 0.0, "band_gap_with_spin_orbit_eV": null}, "ground_state": {"method": "r²SCAN", "program": "dft", "energy_above_hull_meV_per_atom": 50, "band_gap_eV": 0.0, "band_gap_with_spin_orbit_eV": 0.0, "magnetic_order": "none"}, "notes_on_the_results": {"notes": ["HSE06 with spin–orbit coupling wasn't run, since so plain a metal would have no gap with it either."]}, "run_times": {"this_property": ["HSE06 single point with band energies (10 atoms, 64 k-points, bands at 4 k-points): 38 s on 16 vCPUs (AMD EPYC)."]}}